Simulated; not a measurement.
{"formula": "SrMn2Si2", "space_group": "I4/mmm", "property": "altermagnetism and spin splitting", "method": {"name": "r²SCAN", "program": "dft", "known_error": "Its classing of a given order agreed with a second analysis for all 137 antiferromagnets in our tests, so it is as sure as the calculated order and structure."}, "notes": ["These values belong to the calculated collinear order, which may well not be the real one, and another order would have others.", "In the calculated order, spins are opposed in all of the Mn–Mn pairs at 3.01 Å and in none at 4.25 Å. The real crystal's pattern can be another.", "The remaining notes are on the crystal's structure and ground state.", "r²SCAN can give a metal moments that are too large, or that the real one lacks, and can choose the wrong order.", "r²SCAN's large moments on Mn made several metals' volumes over 5% too large in our tests."], "values": {"is_altermagnet": false, "largest_spin_moment_within_a_sphere_μB": 3.66}, "structure": {"cell": {"a": 4.253, "c": 10.524}, "sites": [["Sr", "2a", 0, 0, 0], ["Mn", "4d", 0, 0.5, 0.25], ["Si", "4e", 0, 0, 0.3805]], "relaxed_in": "r²SCAN", "starting_structure": "a calculated one from the Open Quantum Materials Database"}, "ground_state": {"method": "r²SCAN", "program": "dft", "energy_above_hull_meV_per_atom": 0, "magnetic_order": "antiferromagnetic"}, "notes_on_the_results": {"notes": ["It isn't an altermagnet, since an inversion takes one spin's atoms to the other's, which makes the two spins' bands the same at every k-point. None of the orders that were searched is one."]}}